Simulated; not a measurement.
{"formula": "TbRh2B2C", "space_group": "I4/mmm", "property": "Bader charges", "method": {"name": "r²SCAN, with Bader's analysis of the density", "program": "our DFT code", "known_error": "In our tests on ten compounds of lanthanides with 4f in the core, our DFT code's charge on the lanthanide was 0.03 to 0.08 e higher than VASP's, and no other element's differed by more."}, "notes": ["A Bader charge is not an oxidation state: in a salt it's usually smaller, and in an alloy it also counts how the atoms share the space.", "Our own script averages the atoms' charges, and gives any maximum of the density on a bond between two like atoms of a non-metal or metalloid to those atoms.", "Electrons between the atoms, as in an electride, count as an atom's unless the density has a maximum there.", "The remaining notes are on the crystal's structure and ground state.", "Tb is calculated as trivalent, with its 4f electrons held in the core, so their moment and levels are left out. Its PAW file is pslibrary's, regenerated with an added f projector that was set by agreement with VASP."], "values": {"mean_charges_e": {"Tb": 1.83, "Rh": -0.49, "B": 0.77, "C": -2.4}, "mean_basin_volumes_Å3": {"Tb": 15.3, "Rh": 16.2, "B": 5.4, "C": 14.9}}, "structure": {"cell": {"a": 3.776, "c": 10.315}, "sites": [["Tb", "2a", 0, 0, 0], ["Rh", "4d", 0, 0.5, 0.25], ["B", "4e", 0, 0, 0.3553], ["C", "2b", 0, 0, 0.5]], "relaxed_in": "r²SCAN", "starting_structure": "a calculated one from the Materials Project"}, "ground_state": {"method": "r²SCAN", "program": "our DFT code", "energy_above_hull_meV_per_atom": 0, "magnetic_order_without_4f_moments": "none"}, "run_times": {"this_property": ["Our DFT code, r²SCAN single point with Bader charges (6 atoms, 1,200 k-points): 18 s on 4 vCPUs (AMD EPYC)."]}}